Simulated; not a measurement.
{"formula": "Ni2InSbO6", "space_group": "R3", "property": "magnetic ordering temperature, exchange couplings and magnons", "method": {"name": "r²SCAN+U (U = 2.4 eV on Ni) fit to collinear orders' energies, with a classical Monte Carlo", "program": "The DFT code and UppASD 6.0.2", "known_error": "On oxides and fluorides with a U it was mostly too low, and came within a quarter of the measured ordering temperature for 7 of 9 in our first test but only 1 of 11 in a second, where it gave 0.1 to 2 times the measured one, and it was far too high for a ferromagnetic iodide."}, "notes": ["The couplings are from the energies of collinear orders, with the relaxed crystal held. 14 runs were made, in cells of up to 20 atoms. The k-meshes have 48 to 98 points.", "The Curie–Weiss temperature is much rougher than an ordering temperature, and can have the wrong sign where couplings compete.", "A coupling's neighbours are the number of such pairs that an atom of its first site has, on average.", "With the same couplings, quantum spins S would have mean-field and Curie–Weiss temperatures (S + 1)/S times as large as these classical ones.", "With a U the couplings and magnons may still be too strong. Classical spins order too low, which can hide that in the temperature.", "An element's sites are numbered as they come in the structure.", "The values leave out spin–orbit coupling.", "The remaining notes are on the crystal's structure and ground state.", "In our tests on oxides of divalent Mn or Ni, the gap in r²SCAN with a U was mostly too narrow, by up to 1.8 eV.", "r²SCAN+U can choose the wrong magnetic order, or give one to a crystal that really has none."], "structure": {"cell": {"a": 5.228, "c": 14.067}, "sites": [["Ni", "3a", 0, 0, 0], ["Ni", "3a", 0, 0, 0.4946], ["In", "3a", 0, 0, 0.2064], ["Sb", "3a", 0, 0, 0.6972], ["O", "9b", 0.0137, 0.7162, 0.6015], ["O", "9b", 0.0254, 0.3468, 0.7625]], "relaxed_in": "r²SCAN+U (U = 2.4 eV on Ni)", "starting_structure": "a calculated one from the Materials Project"}, "values": {"curie_temperature_K": 57, "mean_field_temperature_K": 83, "curie_weiss_temperature_K": -88, "model_keeps_the_order": true, "magnon_bandwidth_meV": 22, "mean_spins_with_what_they_induce_μB": {"Ni1": 2.0, "Ni2": 2.0}, "chief_couplings": [{"pair": "Ni1–Ni2", "distance_Å": 3.78, "neighbours": 3, "spins": "opposed", "J_meV": -1.76}, {"pair": "Ni1–Ni2", "distance_Å": 3.87, "neighbours": 3, "spins": "opposed", "J_meV": -5.47}, {"pair": "Ni1–Ni2", "distance_Å": 6.45, "neighbours": 3, "spins": "opposed", "J_meV": -0.14}, {"pair": "Ni1–Ni1", "distance_Å": 5.23, "neighbours": 6, "spins": "parallel", "J_meV": -0.05}, {"pair": "Ni2–Ni2", "distance_Å": 5.58, "neighbours": 6, "spins": "parallel", "J_meV": -0.17}]}, "measured": ["The measured magnetic order is antiferromagnetic, helical, k = (0, 0.029, 0), at 1.7 K, by neutron diffraction, on a powder (Ivanov et al., arXiv:1304.0474, 2013).", "The measured Néel temperature is 76 K, by magnetometry, on a polycrystal (Ivanov et al., arXiv:1304.0474, 2013).", "The measured Weiss temperature is −184 K, from the magnetic susceptibility, on a powder (Ivanov et al., arXiv:1304.0474, 2013).", "A real order can be non-collinear, or repeat over a longer distance than any of the few arrangements that are calculated.", "A measured Weiss temperature is the intercept of a fit, and depends on the range that is fitted and on the crystal field as well as on the exchange.", "Measured: Curie-Weiss temperature -184 K (from the magnetic susceptibility, on a powder)."], "ground_state": {"method": "r²SCAN+U", "program": "dft", "energy_above_hull_meV_per_atom": 3, "magnetic_order": "ferrimagnetic"}, "notes_on_the_results": {"notes": ["They are fitted to E = −Σ J e·e over pairs of unit vectors, so a positive J favours parallel spins. There are 7 couplings, out to 6.4 Å, which take in those of longer bonds. Of the couplings, 2 are too small to tell from none, and taken as none. The fit misses the energies by 0.03 meV per spin, where those energies span 22 meV per spin.", "All of one atom's couplings add up to: Ni1 +21.8, Ni2 +21.1 meV. In such a sum each counts as positive where it favours this order. In the model, parallel spins lie 22 meV per spin above this order, with the structure held.", "In the model this order is stable against every small turn, so no spiral, canting or other order lies lower.", "The magnons are from linear spin-wave theory without anisotropy, and long waves travel at 7.2 km/s.", "The remaining notes are on the crystal's structure and ground state.", "Its opposed Ni moments are equal, as in an antiferromagnet, and it counts as ferrimagnetic only because no symmetry relates their sites."]}, "run_times": {"this_property": ["r²SCAN+U single point, 7 runs (spin-polarised): from 16 s (10 atoms, 98 k-points) to 41 s (20 atoms, 49 k-points) on 4 vCPUs (AMD EPYC), summing to 3.1 min.", "r²SCAN+U single point, 7 runs (20 atoms, 48 k-points, spin-polarised): 21 to 50 s each on 16 vCPUs, summing to 3.8 min.", "UppASD, classical Heisenberg Monte Carlo temperature scan with the model's ground state and spin waves (2 spins and 15 couplings per cell, supercells of some thousands of spins): 22 s on 16 vCPUs (Intel Xeon).", "Together these used 78 vCPU-minutes."]}}